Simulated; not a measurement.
{"formula": "NiScIO6", "space_group": "P-31c", "property": "altermagnetism and spin splitting", "method": {"name": "r²SCAN", "program": "dft", "known_error": "Its classing of a given order agreed with a second analysis for all 137 antiferromagnets in our tests, and r²SCAN overstated the largest splitting by 40% in the one metal that we set against photoemission (Yang et al., arXiv:2405.12575)."}, "notes": ["In the calculated order, spins are opposed in all of the Ni–Ni pairs at 4.35 Å and in none at 5.20 Å. The real crystal's pattern can be another.", "The remaining notes are on the crystal's structure and ground state.", "r²SCAN can choose the wrong magnetic order, or give one to a crystal that really has none."], "caution": "The crystal's structure or ground state is in some doubt; see the notes after the results.", "values": {"is_altermagnet": true, "largest_spin_moment_within_a_sphere_μB": 1.7, "wave_type": "g", "mean_splitting_in_the_top_1_eV_of_filled_states_eV": 0.018, "mean_splitting_in_the_bottom_1_eV_of_empty_states_eV": 0.021, "largest_splitting_in_those_filled_states_eV": 0.113, "is_clearly_below_other_sorts_of_order": true, "best_other_order_less_best_altermagnet_meV_per_magnetic_atom": 2.9}, "structure": {"cell": {"a": 5.195, "c": 8.692}, "sites": [["Ni", "2b", 0, 0, 0], ["Sc", "2c", "1/3", "2/3", 0.25], ["I", "2d", "2/3", "1/3", 0.25], ["O", "12i", 0.0308, 0.3638, 0.6299]], "relaxed_in": "r²SCAN", "starting_structure": "a calculated one from the Alexandria database"}, "ground_state": {"method": "r²SCAN", "program": "dft", "energy_above_hull_meV_per_atom": 96, "magnetic_order": "antiferromagnetic"}, "notes_on_the_results": {"notes": ["It is an altermagnet, of g-wave type. No translation or inversion takes one spin's atoms to the other's, but a twofold rotation does. So the two spins' bands are split, with a sign that changes across four surfaces through Γ. Of the orders that were searched, the best that isn't an altermagnet lies 2.9 meV per Ni higher. That compares the best order of each sort on the structure and k-points of the search's rougher runs, and so leaves out what each gains by relaxing. An order that alternates from cell to cell is no altermagnet. For each of the 3 distinct ways to double the cell, the one that is most like this order was also run, with no atom moved from this order's own relaxed structure. The lowest of those, which alternates across the (001) planes, lies 4.3 meV per Ni higher. The energy that is given for the best other order counts the lowest of the doubled cells too.", "The splittings leave out spin–orbit coupling, and are between each band and the same band of the other spin at its k-point. A mean splitting is over a mesh of 1,009 k-points that is skewed to keep off the planes where symmetry allows no splitting. The largest splitting found in the top 1 eV of the filled states is 0.11 eV, between −1.01 and −0.90 eV from the valence top, at a point near k = (0.41, −0.12, 0.33). Bands are paired in order of energy, which understates a splitting where they cross. Here k is in the reciprocal axes of the conventional cell.", "The remaining notes are on the crystal's structure and ground state.", "Without a U, the gap in r²SCAN of a compound with moments on an open d shell can be several times too narrow."]}, "run_times": {"this_property": ["r²SCAN single point with band energies, 2 runs (18 atoms, 245 k-points, bands at 252 k-points, spin-polarised): 16 to 47 s each on 16 vCPUs.", "r²SCAN single point, 4 runs (spin-polarised): from 5 s (18 atoms, 144 k-points) to 56 s (36 atoms, 72 k-points) on 16 vCPUs, summing to 1.9 min.", "Together these used 48 vCPU-minutes."]}}